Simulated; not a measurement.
{"formula": "LiHf(CO3)(PO4)", "space_group": "Pmn2_1", "property": "electric field gradients and quadrupole couplings", "method": {"name": "r²SCAN", "program": "dft", "known_error": "In our tests on 74 crystals, 83 quadrupole couplings of various elements lay typically 10% from the measured ones, and within 25% four times in five, though small ones can be far off."}, "notes": ["The gradients are for atoms at rest. Vzz is the tensor's principal value of largest size. A coupling is the size of eQVzz/h, for the isotope's tabulated quadrupole moment Q (Stone, IAEA, INDC(NDS)-0833, 2021). A site's number counts its element's sites in the structure's order.", "Spin–orbit coupling is left out, which can move the gradients at and beside Hf. In our tests it moved some heavy elements' by next to nothing, and Bi's in Bi₂Se₃ by over half.", "The remaining notes are on the crystal's structure and ground state.", "The gap in r²SCAN is typically 20 to 30% too narrow, by our tests."], "values": {"sites": {"Li": {"Vzz_1e21_V_per_m2": 0.34, "asymmetry": 0.09, "Vzz_axis": "at 88° to its shortest bond (to O)", "isotope": "7Li", "quadrupole_coupling_size_MHz": 0.333, "highest_NQR_line_MHz": 0.167}, "Hf": {"Vzz_1e21_V_per_m2": -8.23, "asymmetry": 0.17, "isotope": "177Hf", "quadrupole_coupling_size_MHz": 671, "highest_NQR_line_MHz": 143}, "C": {"Vzz_1e21_V_per_m2": 2.8, "asymmetry": 0.56}, "P": {"Vzz_1e21_V_per_m2": -1.52, "asymmetry": 0.62}, "O1": {"Vzz_1e21_V_per_m2": -13.4, "asymmetry": 0.56, "isotope": "17O", "quadrupole_coupling_size_MHz": 8.33, "highest_NQR_line_MHz": 2.37}, "O2": {"Vzz_1e21_V_per_m2": 9.3, "asymmetry": 0.1, "isotope": "17O", "quadrupole_coupling_size_MHz": 5.76, "highest_NQR_line_MHz": 1.72}, "O3": {"Vzz_1e21_V_per_m2": 9.26, "asymmetry": 0.05, "isotope": "17O", "quadrupole_coupling_size_MHz": 5.73, "highest_NQR_line_MHz": 1.72}, "O4": {"Vzz_1e21_V_per_m2": 12.1, "asymmetry": 0.54, "isotope": "17O", "quadrupole_coupling_size_MHz": 7.46, "highest_NQR_line_MHz": 2.13}, "O5": {"Vzz_1e21_V_per_m2": 9.52, "asymmetry": 0.16, "isotope": "17O", "quadrupole_coupling_size_MHz": 5.89, "highest_NQR_line_MHz": 1.76}}}, "structure": {"cell": {"a": 5.62, "b": 9.844, "c": 6.587}, "sites": [["Li", "2a", 0, 0.0948, 0], ["Hf", "2a", 0, 0.6539, 0.4175], ["C", "2a", 0, 0.9121, 0.3491], ["P", "2a", 0, 0.5629, 0.9164], ["O", "2a", 0, 0.0232, 0.2647], ["O", "2a", 0, 0.6515, 0.1051], ["O", "2a", 0, 0.6528, 0.7277], ["O", "4b", 0.1944, 0.843, 0.3963], ["O", "4b", 0.2197, 0.4704, 0.9156]], "relaxed_in": "r²SCAN", "starting_structure": "a calculated one from the Alexandria database"}, "ground_state": {"method": "r²SCAN", "program": "dft", "energy_above_hull_meV_per_atom": 56, "magnetic_order": "none"}, "notes_on_the_results": {"notes": ["Among the atoms of Li, Vzz lies along 2 different directions."]}, "run_times": {"this_property": ["r²SCAN single point with electric field gradients (22 atoms, 120 k-points): 14 s on 16 vCPUs (Intel Xeon)."]}}